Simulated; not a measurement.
{"material": "amorphous SiO₂/largely crystalline HfO₂ with an oxide layer of Ag, at 10.9×10¹⁴ cations/cm²", "family": "thinner and thicker dipole layers between amorphous silica and largely crystalline hafnia", "design": {"dopant": "Ag", "codopant": null, "share": 50, "cations": 12}, "added_cations_1e14_per_cm2": {"Ag": 10.88}, "method": "Learned potentials made this structure. NEP89 quenched the two films, and PET-MAD relaxed them, and then, with every mass set to 25 u, melted the middle of the stack at 5000 K, held it at 3200 K for 4.5 ps, cooled it to 1400 K in 9 ps and then to 100 K, and relaxed it. r²SCAN at 500 eV (PAW, Γ point, dipole correction) then relaxed it for up to 12 steps, towards 0.12 eV/Å. Atoms tagged 0 stayed where the potentials put them, and those tagged 2 moved as one body. The undoped stacks' and crystalline oxides' values were calculated beforehand in the DFT code, with the same PAW files. A threshold shift is the vacuum step of a blank, which is the same stack with a layer of HfO₂, less this stack's. The blank's layer has as many cations as this one. What HSE06 adds to the blank is taken from a blank with eight. No cell was tested for whether bonds still join the silica to the hafnia.", "check_against_measurements": "At this dose the method failed its check. With La, Al and Y, mean shifts from the blank were 0.37 V off, where predicting no shift gives 0.29, though the three came out in the measured order. From the stack with no layer, which wasn't the check's zero, they were 0.20 V off. The measured values were interpolated or scaled from other doses, and the other elements and quantities are unchecked at this one. No measured shift was compared for Ag.", "limits": "There is no silicon channel, gate metal or fixed charge, and the layer was put at the interface by hand. The potentials have no explicit long-range electrostatics. PET-MAD's energies favour large dipoles more than r²SCAN's do, so it probably exaggerates differences between layers. The slab's free faces can set its gap. The melt's height is fixed by an assumed volume for each oxide, which the added thickness mostly repeats.", "note": "This is one small glass. Its step scatters from glass to glass by 0.6 to 1.2 V, depending on the layer, so only the mean of many is a prediction. A state's shares are as the DFT code divides it among the atoms, and another division would give other shares.", "zero_of_the_shifts": "The blank only adds HfO₂ to HfO₂, which should shift nothing, yet its vacuum step lies 0.41 ± 0.05 V from that of the stack with no layer, for an unknown cause. So the zero of these shifts is unsure by about that much, and those from the blank were mostly more negative than the measured ones.", "threshold_shift_of_all_cells_V": {"mean": -1.134, "standard_error": 0.082, "cells": 111, "mean_from_the_stack_with_no_layer": -0.73}, "r2SCAN": {"vacuum_step_hafnia_less_silica_eV": -0.834, "slab_gap_eV": 1.811, "highest_filled_state_shares": {"O": 0.37, "Si": 0.0, "Hf": 0.02, "Ag": 0.61}, "lowest_empty_state_shares": {"O": 0.38, "Si": 0.01, "Hf": 0.04, "Ag": 0.57}, "threshold_shift_V": 0.74, "largest_force_left_eV_per_angstrom": 0.108, "dopants": {"Ag": {"effective_coordination_number": 2.55, "oxygen_bond_angstrom": 2.208, "share_of_its_oxygens_on_Si": 0.32, "share_of_its_oxygens_on_Hf": 0.63}}, "Si_O_Si_bridges": 46, "oxygens_on_one_Si": 4, "O_O_bonds": 0}, "HSE06_on_that_structure": {"vacuum_step_hafnia_less_silica_eV": -0.925, "slab_gap_eV": 2.754}, "structure_from_the_learned_potentials": {"cell_angstrom": [10.5, 10.5, 30.0], "elements": "O O O O Si O O Si O O O Si O O Si O O Si O O O O O O O O O O Si O Si O Si O O Si O Si O O O O Si O Si O O Si O O Si Si Si O O Si O O O O O Si Si O Si Si O Si Si Si O O O O O O O O O O O Hf Hf O Hf Hf O O O O O O O O O O O O O Hf O Hf O Hf O O O Hf O O O O Hf O O O O O Hf O Hf O Hf Hf Hf Hf Hf Hf Hf Hf O O O Hf Hf O O Hf O O O Hf O Hf O Ag Ag O Ag Ag Ag Ag O O O Ag Ag Ag Ag Ag Ag O", "tags": "101111010100111100110011010010011000100010010101010101110000000101001001112111112221212111222121222222121211122211112212112111112122122222221112111111111111111111", "positions_angstrom": [[1.094, 1.836, 10.216], [8.316, 8.392, 5.675], [3.555, 5.011, 12.601], [0.959, 10.485, 12.129], [1.056, 1.595, 11.831], [9.07, 4.707, 12.622], [6.318, 6.711, 5.497], [3.751, 1.14, 12.419], [1.421, 1.264, 5.751], [6.082, 1.539, 10.218], [6.534, 1.057, 6.176], [5.37, 5.598, 6.188], [5.232, 9.282, 10.47], [3.986, 5.06, 9.872], [9.196, 7.635, 10.984], [7.71, 2.531, 11.994], [9.181, 1.003, 5.817], [1.27, 0.757, 9.048], [5.142, 2.01, 12.61], [5.823, 4.18, 11.358], [0.269, 9.429, 5.952], [5.67, 9.144, 5.984], [8.462, 7.294, 12.383], [3.526, 7.546, 9.274], [2.613, 5.385, 7.792], [7.53, 5.966, 14.372], [7.86, 4.992, 8.353], [8.038, 2.604, 7.534], [4.562, 5.231, 11.379], [3.978, 0.631, 5.952], [2.709, 4.539, 6.408], [9.258, 6.29, 10.127], [4.118, 8.107, 10.678], [3.137, 3.019, 6.705], [5.168, 0.045, 8.249], [8.206, 8.943, 8.576], [1.314, 9.762, 9.67], [0.126, 0.5, 6.334], [1.202, 4.577, 5.815], [2.591, 0.856, 8.121], [2.422, 2.102, 12.528], [9.595, 8.329, 7.997], [6.825, 8.054, 6.258], [4.97, 6.875, 11.401], [2.78, 1.459, 6.62], [3.742, 0.749, 10.778], [8.992, 4.563, 6.013], [8.854, 6.083, 13.478], [10.44, 6.802, 6.023], [3.773, 10.47, 13.482], [10.389, 5.257, 6.496], [1.343, 9.212, 11.182], [3.793, 6.082, 8.632], [0.21, 8.083, 11.341], [9.33, 3.688, 10.21], [6.175, 2.582, 11.494], [3.939, 5.173, 5.52], [8.042, 10.459, 8.01], [7.034, 8.044, 7.887], [0.086, 0.824, 7.947], [4.993, 6.322, 7.589], [9.786, 8.22, 6.382], [7.77, 4.099, 7.003], [8.331, 8.782, 10.186], [9.235, 4.966, 9.222], [5.043, 0.311, 9.858], [6.305, 4.276, 6.345], [5.329, 0.082, 6.626], [9.096, 3.352, 11.786], [7.97, 1.132, 6.898], [10.423, 5.112, 8.13], [2.794, 8.541, 11.527], [7.44, 8.571, 19.234], [9.928, 3.61, 20.873], [5.8, 7.045, 24.449], [10.018, 7.087, 20.821], [4.607, 3.496, 20.854], [6.983, 1.113, 18.353], [9.582, 1.84, 18.988], [5.051, 6.927, 20.764], [8.563, 1.793, 22.687], [1.843, 8.79, 24.075], [4.429, 0.041, 22.976], [7.142, 0.075, 20.721], [9.676, 3.543, 22.976], [5.924, 5.094, 20.321], [5.841, 5.288, 22.493], [7.881, 3.769, 17.377], [2.54, 5.332, 18.759], [9.836, 0.104, 20.894], [8.242, 7.039, 24.501], [2.99, 0.041, 24.5], [3.314, 5.292, 22.688], [2.11, 8.562, 16.988], [0.549, 7.043, 24.447], [7.083, 3.255, 20.114], [5.8, 3.541, 24.451], [0.592, 8.789, 22.49], [2.991, 3.541, 24.503], [1.842, 5.291, 24.075], [8.242, 0.04, 24.5], [7.095, 8.79, 24.077], [1.882, 2.192, 18.568], [1.843, 1.789, 24.076], [4.546, 8.562, 18.732], [0.591, 5.292, 22.489], [1.819, 0.128, 20.273], [3.163, 7.265, 18.118], [9.982, 9.05, 18.864], [3.313, 1.792, 22.687], [8.565, 8.79, 22.686], [8.562, 5.292, 22.685], [8.811, 3.804, 19.151], [1.931, 7.415, 19.899], [8.988, 7.13, 17.007], [7.664, 5.702, 19.582], [8.241, 3.542, 24.503], [5.841, 1.783, 22.493], [1.0, 5.493, 20.32], [0.59, 1.782, 22.491], [3.277, 3.487, 19.161], [4.14, 6.5, 16.556], [7.093, 1.789, 24.077], [0.784, 8.994, 20.431], [5.747, 8.84, 20.348], [8.944, 7.186, 18.94], [0.732, 1.877, 20.288], [8.526, 0.03, 19.301], [4.428, 3.542, 22.98], [5.836, 1.594, 20.375], [2.991, 7.04, 24.501], [5.841, 8.789, 22.493], [10.178, 5.348, 18.841], [9.679, 0.042, 22.974], [7.094, 5.291, 24.078], [3.313, 8.791, 22.686], [0.55, 3.543, 24.445], [4.428, 7.043, 22.976], [5.801, 0.042, 24.449], [0.55, 0.041, 24.447], [6.525, 9.393, 14.677], [6.132, 2.869, 17.538], [5.178, 4.508, 18.489], [9.679, 7.042, 22.974], [4.635, 1.956, 18.716], [5.151, 10.267, 17.421], [3.995, 5.628, 14.632], [5.384, 2.718, 15.746], [2.218, 0.125, 17.853], [6.472, 4.186, 14.701], [1.587, 5.734, 13.203], [6.836, 5.988, 16.789], [1.92, 3.634, 20.651], [10.286, 6.417, 14.131], [10.285, 2.416, 12.366], [0.569, 7.5, 15.848], [5.756, 0.797, 14.986], [7.944, 8.478, 15.87], [2.894, 9.612, 15.212], [5.206, 8.059, 15.638], [6.175, 8.033, 13.002], [4.626, 10.487, 20.854]]}, "structure_after_r2SCAN": {"cell_angstrom": [10.5, 10.5, 30.0], "elements": "O O O O Si O O Si O O O Si O O Si O O Si O O O O O O O O O O Si O Si O Si O O Si O Si O O O O Si O Si O O Si O O Si Si Si O O Si O O O O O Si Si O Si Si O Si Si Si O O O O O O O O O O O Hf Hf O Hf Hf O O O O O O O O O O O O O Hf O Hf O Hf O O O Hf O O O O Hf O O O O O Hf O Hf O Hf Hf Hf Hf Hf Hf Hf Hf O O O Hf Hf O O Hf O O O Hf O Hf O Ag Ag O Ag Ag Ag Ag O O O Ag Ag Ag Ag Ag Ag O", "tags": "101111010100111100110011010010011000100010010101010101110000000101001001112111112221212111222121222222121211122211112212112111112122122222221112111111111111111111", "positions_angstrom": [[1.113, 1.831, 10.218], [8.316, 8.392, 5.675], [3.703, 5.019, 12.623], [0.994, 10.472, 12.119], [1.087, 1.584, 11.834], [9.164, 4.732, 12.596], [6.318, 6.711, 5.497], [3.812, 1.178, 12.393], [1.421, 1.264, 5.751], [6.14, 1.544, 10.204], [6.534, 1.057, 6.176], [5.37, 5.598, 6.188], [5.263, 9.302, 10.449], [3.968, 5.072, 9.881], [9.24, 7.644, 10.96], [7.744, 2.57, 11.999], [9.181, 1.003, 5.817], [1.27, 0.757, 9.048], [5.159, 2.106, 12.561], [5.908, 4.22, 11.256], [0.269, 9.429, 5.952], [5.67, 9.144, 5.984], [8.554, 7.318, 12.378], [3.549, 7.555, 9.258], [2.613, 5.385, 7.792], [7.703, 6.027, 14.374], [7.86, 4.992, 8.353], [8.038, 2.604, 7.534], [4.635, 5.25, 11.348], [3.978, 0.631, 5.952], [2.709, 4.539, 6.408], [9.252, 6.3, 10.102], [4.161, 8.123, 10.652], [3.137, 3.019, 6.705], [5.168, 0.045, 8.249], [8.206, 8.943, 8.576], [1.345, 9.765, 9.657], [0.126, 0.5, 6.334], [1.202, 4.577, 5.815], [2.591, 0.856, 8.121], [2.452, 2.091, 12.528], [9.595, 8.329, 7.997], [6.825, 8.054, 6.258], [5.028, 6.892, 11.352], [2.78, 1.459, 6.62], [3.781, 0.795, 10.749], [8.992, 4.563, 6.013], [9.006, 6.115, 13.453], [10.44, 6.802, 6.023], [3.896, 10.478, 13.408], [10.389, 5.257, 6.496], [1.386, 9.207, 11.167], [3.793, 6.082, 8.632], [0.264, 8.068, 11.279], [9.348, 3.689, 10.201], [6.225, 2.62, 11.46], [3.939, 5.173, 5.52], [8.042, 10.459, 8.01], [7.034, 8.044, 7.887], [0.086, 0.824, 7.947], [4.993, 6.322, 7.589], [9.786, 8.22, 6.382], [7.77, 4.099, 7.003], [8.355, 8.79, 10.181], [9.235, 4.966, 9.222], [5.078, 0.335, 9.854], [6.305, 4.276, 6.345], [5.329, 0.082, 6.626], [9.142, 3.364, 11.787], [7.97, 1.132, 6.898], [10.423, 5.112, 8.13], [2.841, 8.547, 11.508], [7.81, 8.63, 19.145], [10.33, 3.704, 20.752], [6.203, 7.111, 24.345], [10.387, 7.149, 20.711], [4.985, 3.56, 20.746], [7.356, 1.176, 18.27], [9.96, 1.907, 18.894], [5.437, 6.986, 20.662], [8.966, 1.86, 22.583], [2.246, 8.856, 23.972], [4.832, 0.108, 22.872], [7.533, 0.149, 20.63], [10.08, 3.61, 22.872], [6.305, 5.153, 20.215], [6.244, 5.354, 22.389], [8.227, 3.806, 17.281], [2.898, 5.397, 18.673], [10.217, 0.166, 20.789], [8.645, 7.106, 24.398], [3.393, 0.107, 24.396], [3.717, 5.358, 22.584], [2.372, 8.584, 16.967], [0.952, 7.109, 24.344], [7.474, 3.332, 20.058], [6.203, 3.607, 24.347], [0.995, 8.856, 22.387], [3.394, 3.607, 24.4], [2.245, 5.357, 23.972], [8.644, 0.107, 24.396], [7.498, 8.856, 23.973], [2.235, 2.268, 18.445], [2.246, 1.855, 23.972], [4.892, 8.637, 18.672], [0.994, 5.358, 22.385], [2.191, 0.184, 20.146], [3.498, 7.348, 18.074], [10.352, 9.116, 18.75], [3.716, 1.859, 22.583], [8.968, 8.857, 22.583], [8.965, 5.358, 22.582], [9.174, 3.868, 19.046], [2.305, 7.471, 19.846], [9.321, 7.176, 16.898], [8.03, 5.766, 19.457], [8.644, 3.609, 24.399], [6.244, 1.849, 22.39], [1.354, 5.532, 20.218], [0.993, 1.848, 22.388], [3.642, 3.555, 19.058], [4.482, 6.591, 16.497], [7.496, 1.856, 23.974], [1.152, 9.062, 20.326], [6.128, 8.909, 20.251], [9.316, 7.251, 18.828], [1.109, 1.93, 20.181], [8.892, 0.092, 19.2], [4.831, 3.609, 22.876], [6.226, 1.665, 20.277], [3.394, 7.107, 24.397], [6.244, 8.855, 22.389], [10.546, 5.411, 18.726], [10.082, 0.108, 22.87], [7.496, 5.357, 23.974], [3.716, 8.857, 22.582], [0.953, 3.609, 24.341], [4.832, 7.109, 22.873], [6.204, 0.108, 24.345], [0.952, 0.108, 24.344], [6.837, 9.42, 14.528], [6.493, 2.893, 17.418], [5.556, 4.56, 18.38], [10.082, 7.108, 22.87], [5.003, 2.008, 18.623], [5.234, 10.448, 17.414], [4.184, 5.825, 14.57], [5.68, 2.697, 15.656], [2.375, 0.24, 17.632], [6.595, 4.28, 14.632], [1.746, 5.75, 13.189], [7.154, 6.044, 16.755], [2.31, 3.675, 20.552], [10.452, 6.451, 14.059], [10.31, 2.4, 12.36], [0.859, 7.572, 15.734], [6.04, 0.768, 14.964], [8.292, 8.507, 15.719], [3.122, 9.595, 15.138], [5.545, 8.201, 15.66], [6.249, 7.922, 13.01], [5.02, 10.565, 20.751]]}, "run_times": ["melt and quench of 2 cells with the learned potential PET-MAD, 64 runs (162 atoms): 2,714 to 6,648 s each on 4 vCPUs (AMD EPYC, Intel Xeon).", "r²SCAN relaxation, 126 runs (162 atoms): 126 to 1,139 s each on 16 vCPUs (AMD EPYC, Intel Xeon).", "HSE06 single point, 3 runs (162 atoms): 479 to 527 s each on 16 vCPUs (AMD EPYC)."]}